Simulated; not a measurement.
{"formula": "BiFeO3", "space_group": "Pm", "property": "orbital make-up of the electronic states", "method": {"name": "r²SCAN+U (U = 2.5 eV on Fe), with Löwdin's projections of the states", "program": "our DFT code", "known_error": "In our tests on eleven compounds of Cr to Ni, VASP's U, which acts on other orbitals than our DFT code's, gave the d states 1 to 9 points more of the valence edge, in one made the lowest empty state another band's, and moved the d states' centre up by up to 0.4 eV and the anion's p down by up to 0.6 in the five where those were compared, while another choice of orbitals often changes a share by 10 to 60% of itself."}, "notes": ["Our DFT code projects the states on free atoms' orbitals, made orthogonal by Löwdin's method, and our own script averages over energy, so counts and shares are approximate.", "A shell's centre is the mean energy of the middle 80% of its filled states, over all its element's atoms, and its marks are the means around their 10% and 90% points. Its count includes its share of the bonds, so a formally empty shell has one too.", "What a shell has below the lowest energy that is counted, as in the 2s bands of N, O and F, is left out, so its count can be short.", "Energies are from the valence-band top, and states are counted down to −12 eV, or −17 for Bi 6s. A shell may have gaps between its marks, so its centre is a mean and needn't be a level. Weight in a distant band can pull a mark far out, and the centre too.", "The U lowers the filled states of the shell that it acts on and raises the empty ones, so these figures depend on its size.", "The shares of the highest filled and the lowest empty state are means over any states that are degenerate with them. Those within 0.3 eV can differ, since a flatter band nearby can outweigh that state.", "The rest of the states lies in shells that aren't named, such as most elements' outer s, or in no orbital, as between the atoms. Most metals' empty p shells aren't projected on, so their neighbours' counts and shares take in part of that weight.", "These states are calculated without spin–orbit coupling, which would split Bi 6p.", "The remaining notes are on the crystal's structure and ground state.", "In our tests on oxides, the gap in r²SCAN with a U missed measured ones by 0.5 eV on average, and was about as often too wide as too narrow.", "With spin–orbit coupling a gap in r²SCAN+U is usually too narrow, so it needn't be nearer the real one than the gap without.", "r²SCAN+U can choose the wrong magnetic order, or give one to a crystal that really has none."], "values": {"filled_shells": {"Bi 6s": {"electrons_per_atom": 1.8, "centre_eV": -8.42, "lower_mark_eV": -9.8, "upper_mark_eV": -1.3}, "Bi 6p": {"electrons_per_atom": 1.4, "centre_eV": -3.49, "lower_mark_eV": -5.7, "upper_mark_eV": -1.3}, "Fe 3d": {"electrons_per_atom": 5.7, "centre_eV": -5.27, "lower_mark_eV": -6.6, "upper_mark_eV": -1.4}, "O 2p": {"electrons_per_atom": 5.1, "centre_eV": -2.63, "lower_mark_eV": -5.8, "upper_mark_eV": -0.6}}, "shares_within_0.3_eV_of_the_valence_band_top_percent": {"O 2p": 76, "Fe 3d": 11, "Bi 6s": 8, "Bi 6p": 3, "the rest": 2}, "shares_within_0.3_eV_of_the_conduction_band_bottom_percent": {"Fe 3d": 54, "Bi 6p": 33, "O 2p": 5, "Bi 6s": 1, "the rest": 8}, "shares_of_the_highest_filled_state_percent": {"O 2p": 74, "Bi 6s": 17, "Bi 6p": 7, "Fe 3d": 1, "the rest": 1}, "shares_of_the_lowest_empty_state_percent": {"Bi 6p": 67, "Fe 3d": 9, "O 2p": 6, "Bi 6s": 1, "the rest": 17}}, "structure": {"cell": {"a": 3.835, "b": 3.688, "c": 4.805, "beta": 93.86}, "sites": [["Bi", "1a", 0, 0, 0], ["Fe", "1b", 0.4257, 0.5, 0.5738], ["O", "1a", 0.4217, 0, 0.7187], ["O", "1b", 0.3695, 0.5, 0.1885], ["O", "1b", 0.9283, 0.5, 0.7025]], "relaxed_in": "r²SCAN+U (U = 2.5 eV on Fe)", "starting_structure": "a calculated one from the Alexandria database"}, "ground_state": {"method": "r²SCAN+U", "program": "our DFT code", "energy_above_hull_meV_per_atom": 9, "magnetic_order": "antiferromagnetic"}, "notes_on_the_results": {"notes": ["The remaining notes are on the crystal's structure and ground state.", "Another structure of this formula, a measured one (COD 2102909) in space group R3c, lies 5 meV per atom below the crystal."]}, "run_times": {"this_property": ["Our DFT code, r²SCAN+U single point with density of states (10 atoms, 150 k-points, 1,452-point k-mesh for the density of states, spin-polarised): 41 s on 16 vCPUs (AMD EPYC)."]}}